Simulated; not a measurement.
{"formula": "SrBeF4", "space_group": "P2_1/c", "property": "Seebeck coefficient against doping and temperature", "of": {"carriers": "electrons"}, "method": {"name": "Boltzmann equation at a constant relaxation time, on r²SCAN's bands with spin–orbit coupling", "program": "The DFT code and BoltzTraP2 26.3.1", "known_error": "In our only tests with gaps over 1 eV in r²SCAN, on three oxides and TiCoSb, whose gaps reach 2.2 eV, it fell short of all 14 measured coefficients, typically by a third. Our checks add no k-points between the lines that a note describes, so a value can occasionally be off by several times what they show, above all where many bands cross near an edge, as in a supercell."}, "notes": ["Each mass is that of one parabolic band with as many electrons and the same conductivity or Seebeck coefficient.", "The values without an axis are for grains of all orientations side by side. In so low a symmetry the axes are the conductivity's principal ones, which are found anew at each doping and temperature.", "While one sign of carrier conducts, the coefficient depends on how the relaxation time changes with energy, and not on its length. The second set of values has scattering in proportion to the density of states, which in doped crystals missed measurements by more, nearly always falling short, and sometimes had the wrong sign.", "The highest power factor is sought among the dopings of 10¹⁷ to 10²¹ per cm³ that give the coefficient the carriers' own sign, and leave the Fermi level within 0.5 eV of the gap.", "Doping only moves the Fermi level in the static crystal's bands, which is crude at 10²¹ per cm³. Phonon drag and polarons are left out, and whether the crystal can be so doped or so heated isn't calculated.", "The remaining notes are on the crystal's structure and ground state.", "The gap of a halide in r²SCAN is typically 25 to 35% too narrow, by our tests."], "values": {"net_doping_per_cm3": [1e+18, 1e+19, 1e+20, 1e+21], "seebeck_coefficient_microvolt_per_K": {"300 K": [-416, -224, -74, null], "600 K": [-506, -310, -132, null], "900 K": [-558, -361, -176, null]}, "seebeck_coefficient_with_scattering_by_density_of_states_microvolt_per_K": {"300 K": [-372, -183, -50, null], "600 K": [-460, -265, -97, null], "900 K": [-511, -315, -134, null]}, "seebeck_coefficient_by_axis_microvolt_per_K": {"best conducting": {"300 K": [-416, -224, -75, null], "600 K": [-506, -310, -133, null], "900 K": [-559, -362, -176, null]}, "second": {"300 K": [-415, null, null, null], "600 K": [-505, -309, -132, null], "900 K": [-558, -361, -175, null]}, "third": {"300 K": [-415, -224, -74, null], "600 K": [-505, -309, -132, null], "900 K": [-558, -361, -175, null]}}, "conductivity_over_relaxation_time_1e18_per_ohm_m_s": {"300 K": [0.051, 0.51, 5.0, null], "600 K": [0.05, 0.5, 4.9, null], "900 K": [0.049, 0.49, 4.8, null]}, "conductivity_over_relaxation_time_by_axis_1e18_per_ohm_m_s": {"best conducting": {"300 K": [0.054, 0.54, 5.3, null], "600 K": [0.054, 0.53, 5.3, null], "900 K": [0.053, 0.53, 5.2, null]}, "second": {"300 K": [0.051, null, 4.9, null], "600 K": [0.05, 0.5, 4.9, null], "900 K": [0.049, 0.49, 4.8, null]}, "third": {"300 K": [0.048, 0.48, 4.7, null], "600 K": [0.047, 0.47, 4.6, null], "900 K": [0.046, 0.46, 4.5, null]}}, "fermi_level_above_the_conduction_band_bottom_eV": {"300 K": [-0.06, 0.01, 0.14, null], "600 K": [-0.17, -0.05, 0.12, null], "900 K": [-0.31, -0.13, 0.09, null]}, "conductivity_mass_in_electron_masses": {"300 K": [0.55, 0.55, 0.57, null], "600 K": [0.56, 0.56, 0.57, null], "900 K": [0.57, 0.57, 0.58, null]}, "seebeck_mass_in_electron_masses": {"300 K": [0.55, 0.55, 0.55, null], "600 K": [0.55, 0.55, 0.55, null], "900 K": [0.55, 0.55, 0.56, null]}, "highest_power_factor_over_relaxation_time_1e10_W_per_m_K2_s": {"300 K": 3.1, "600 K": 8.6, "900 K": 16}, "doping_at_that_power_factor_per_cm3": {"300 K": 3e+19, "600 K": 1e+20, "900 K": 2e+20}, "seebeck_coefficient_at_that_power_factor_microvolt_per_K": {"300 K": -134, "600 K": -135, "900 K": -135}, "gap_of_these_bands_eV": 8.62}, "structure": {"cell": {"a": 5.315, "b": 8.209, "c": 8.572, "beta": 127.76}, "sites": [["Sr", "4e", 0.0357, 0.1907, 0.3334], ["Be", "4e", 0.4318, 0.5475, 0.6835], ["F", "4e", 0.2064, 0.0889, 0.6794], ["F", "4e", 0.2395, 0.6811, 0.528], ["F", "4e", 0.3036, 0.5464, 0.8047], ["F", "4e", 0.4105, 0.1221, 0.1009]], "relaxed_in": "r²SCAN", "starting_structure": "a calculated one from the Materials Project"}, "ground_state": {"method": "r²SCAN", "program": "dft", "energy_above_hull_meV_per_atom": 7, "magnetic_order": "none"}, "notes_on_the_results": {"notes": ["The bands have a gap of 8.62 eV, against a gap of 8.62 eV without spin–orbit coupling.", "Within 0.3 eV of their bottom, the conduction bands have minima at Γ (one valley).", "The sums count the calculated bands' states within 1.2 eV of the band edges, with BoltzTraP2's limit on the Fermi function's argument (fd._FD_XMAX) set to 60. For the second set, our script finds the mean squared velocity at each energy in bins of 0.005 meV, on up to eight randomly shifted k-meshes.", "BoltzTraP2 interpolated the bands from 415 k-points that symmetry leaves distinct, and misses further points near the edges by about 1 meV. The crystal's lattice planes lie up to 8.2 Å apart, so each k-point near a band edge was put on a line of 12 across the zone, at right angles to those planes. As a check, the sums were repeated with lines of half as many, and with a Fourier series that is smoother from one line to the next, each time with other random shifts. That changes the given tables of Seebeck coefficients and conductivities by 5% or less, with a coefficient's size taken as at least 86 μV/K and at most 500. Any that it changes by over 5%, or doesn't give, is null, as is an axis's coefficient wherever its conductivity is. So is any mass or power factor that rests on one, or itself changes by over 10%, or whose best doping isn't settled.", "A Seebeck coefficient is also null where the Fermi level would lie over 0.5 eV beyond the gap, which wasn't calculated.", "The remaining notes are on the crystal's structure and ground state.", "The crystal lies 7 meV per atom above another structure of this formula, one built by analogy with a form of SrBeH₄, in space group P2_1/c too but with its atoms arranged differently."]}, "run_times": {"this_property": ["r²SCAN+SOC single point with band energies, 3 runs (24 atoms, 36 k-points): from 18 s (bands at 46 k-points) to 55 s (bands at 74 k-points) on 16 vCPUs, summing to 1.7 min.", "r²SCAN+SOC single point with band energies, 2 runs (24 atoms, 36 k-points): 70 s (bands at 144 k-points) and 77 s (bands at 143 k-points) on 16 vCPUs (Intel Xeon).", "BoltzTraP2, band interpolation and Boltzmann transport, 3 runs (24 atoms, 26 bands): from 29 s (415 irreducible k-points) to 35 s (291 irreducible k-points) on 4 vCPUs (AMD EPYC), summing to 94 s.", "BoltzTraP2, band interpolation and search for valleys (24 atoms, 26 bands, 134 irreducible k-points): 3 s on 4 vCPUs (AMD EPYC).", "Together these used 73 vCPU-minutes."]}}